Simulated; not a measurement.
{"formula": "K2TcBrCl5", "space_group": "I4mm", "property": "magnetocrystalline anisotropy and orbital moments", "method": {"name": "r²SCAN with spin–orbit coupling, in the projected form, by second variation", "program": "dft", "known_error": "On insulators with first-row d³ or high-spin d⁵ ions in our tests, it missed the measured anisotropy by up to 0.35 meV per magnetic atom. On eight of those in the DFT code, second variation missed by up to 0.13 meV, which was half of that crystal's measured value, and gave the wrong sign for one with a tiny anisotropy. r²SCAN has no unique form for spins that can tilt. On 60 random magnets with small cells, in the DFT code but with older PAW data and coarser k-meshes, the spin–orbit part in its multicollinear form, which we trust less, differed from the projected form's by a median of 21%, and had the other sign for 6. In the projected form, second variation came within 10% of self-consistent runs for 56 of the 58 of those that had both."}, "notes": ["With 4d and 5d ions we have set three insulators against measurements, whose sizes are uncertain by a factor of two or three. For SrRu₂O₆ and NaOsO₃ r²SCAN gave the measured easy axis, but a smaller size, by up to about five times, or fifteen with canting left out. For (NH₄)₂ReF₆, with rubidium standing in for its ammonium, it gave about twice the size that a powder's susceptibility suggests, and the other sign.", "The anisotropy is for 0 K, and includes the dipolar energy. We haven't tested the orbital moments against measurements.", "An element's sites are numbered as they come in the structure.", "The remaining notes are on the crystal's structure and ground state.", "Without a U, the gap in r²SCAN+rVV10 of a compound with moments on an open d shell can be several times too narrow.", "r²SCAN+rVV10 can choose the wrong magnetic order, or give one to a crystal that really has none."], "caution": "Some of these results are doubtful; see the notes after them.", "structure": {"cell": {"a": 6.92, "c": 9.907}, "sites": [["K", "4b", 0, 0.5, 0], ["Tc", "2a", 0, 0, 0.2491], ["Br", "2a", 0, 0, 0.5018], ["Cl", "2a", 0, 0, 0.0101], ["Cl", "8c", 0.2407, 0.2407, 0.2509]], "relaxed_in": "r²SCAN+rVV10", "starting_structure": "a calculated one from the Alexandria database"}, "values": {"anisotropy_constant_MJ_per_m3": -0.23, "anisotropy_energy_meV_per_magnetic_atom": -0.34, "easy_plane_at_right_angles_to": "c", "direction_is_clear_of_the_known_error": false, "orbital_moments_μB": {"spins along c": {"Tc": -0.023, "Br": 0.005, "Cl1": 0.0, "Cl2": 0.005}, "spins along a": {"Tc": -0.005, "Br": 0.004, "Cl1": 0.004, "Cl2": 0.003}}}, "ground_state": {"method": "r²SCAN+rVV10", "program": "dft", "energy_above_hull_meV_per_atom": 5, "magnetic_order": "antiferromagnetic"}, "notes_on_the_results": {"notes": ["In the calculated order, spins are parallel out to 6.92 Å, and opposed in all of the Tc–Tc pairs at 6.96 Å and in none at 9.79 Å. The real crystal's pattern can be another.", "Spin–orbit coupling is added to the collinear state by second variation. In r²SCAN the spin moments within atomic spheres are Tc ±2.06, Cl1 ±0.04, Cl2 ±0.05 μB. Without spin–orbit coupling, and on a rough k-mesh, the gap is about 1.9 eV.", "The spins come out lying in the plane at right angles to c. Along c they cost 0.338 meV per magnetic atom more, so K = −0.229 MJ/m³. In our tests on insulators semilocal functionals have missed by as much as this K, so which direction is easiest is in some doubt.", "In meV per magnetic atom, the energy along a less that along c is made of −0.330 from spin–orbit coupling in second variation and −0.008 from the dipolar fields between the atoms (without a sample's shape). Half the change in each element's spin–orbit energy is K +0.001, Tc −0.039, Br −0.311, Cl +0.055. That splits what two elements cause together equally between them, and would add up to the first part if second order were exact.", "Orbital moments are means over a site's atoms, projected on orthogonalised (Löwdin) atomic orbitals, in second variation, and positive where parallel to the atom's spin.", "The dipolar part is summed over the spin density of the run without spin–orbit coupling. It leaves out each atom's field on itself, taking an atom to be all the points that lie nearest to it. With touching spheres as the atoms, it would be −0.007 meV per magnetic atom, in place of −0.008.", "In its projected form, r²SCAN sees the spin density only along the direction that is being tested, so a tilt of the spins away from that direction has no exchange field.", "The finest k-mesh has 256 points, with a smearing of 0.05 eV. The directions are compared by their free energies at that smearing. The PAW data and the cutoff, of 528 eV, are the defaults of the DFT code."]}, "run_times": {"this_property": ["r²SCAN single point (18 atoms, 32 k-points, spin-polarised): 31 s on 4 vCPUs (Intel Xeon).", "NumPy and SciPy, dipolar sum over the spin density: 30 s on 4 vCPUs (Intel Xeon).", "r²SCAN single point with force-theorem magnetic anisotropy, continued from the converged state, 2 runs (18 atoms, 32 k-points, spin-polarised): 81 s and 3.4 min (256-point k-mesh for the non-self-consistent bands) on 4 vCPUs (Intel Xeon).", "Together these used 23 vCPU-minutes."]}}